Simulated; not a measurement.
{"formula": "Cs4KLiGa2F12", "space_group": "R-3m", "property": "effective masses", "method": {"name": "r²SCAN without spin–orbit coupling or phonons, as the bare bands' conductivity masses, averaged over each edge's carriers at 300 K", "program": "The DFT code and BoltzTraP2 26.3.1", "known_error": "We have no test on bands as narrow as its holes', whose masses depend strongly on the functional, and whose real carriers often hop as small polarons, while in our tests the electrons' masses of 12 semiconductors were 8% off HSE06's."}, "notes": ["A carrier's mass is the harmonic mean over directions.", "The distance to the next band is the least at one k-point, among the states within 0.1 eV of the edge.", "A density-of-states mass gives the effective density of states at 300 K, and can lie under the conductivity mass where a band isn't parabolic.", "Values are capped at 50 mₑ. A heavier mass is only rough, and the interpolation's noise can make it far too light.", "The remaining notes are on the crystal's structure and ground state.", "The gap of a halide in r²SCAN is typically 25 to 35% too narrow, by our tests."], "structure": {"cell": {"a": 6.311, "c": 30.552}, "sites": [["Cs", "6c", 0, 0, 0.1331], ["Cs", "6c", 0, 0, 0.2862], ["K", "3a", 0, 0, 0], ["Li", "3b", 0, 0, 0.5], ["Ga", "6c", 0, 0, 0.416], ["F", "18h", 0.1369, 0.8631, 0.4556], ["F", "18h", 0.143, 0.857, 0.6181]], "relaxed_in": "r²SCAN", "starting_structure": "a calculated one from the Materials Project"}, "values": {"electron_mass_mₑ": 0.5, "electron_masses_by_direction_mₑ": {"in the ab plane": 0.51, "along c": 0.48}, "electron_density_of_states_mass_mₑ": 0.49, "effective_density_of_conduction_states_at_300_K_per_cm3": 8.7e+18, "conduction_bottom_at": "Γ", "distance_to_the_next_conduction_band_eV": 1.32, "hole_mass_mₑ": "over 50", "hole_masses_by_direction_mₑ": {"in the ab plane": 44, "along c": "over 50"}, "hole_density_of_states_mass_mₑ": 20, "effective_density_of_valence_states_at_300_K_per_cm3": 2.3e+21, "valence_top_at": "Γ", "distance_to_the_next_valence_band_eV": 0.04}, "ground_state": {"method": "r²SCAN", "program": "dft", "energy_above_hull_meV_per_atom": 0, "magnetic_order": "none"}, "notes_on_the_results": {"notes": ["Holes, whose edge lies at Γ: 43.6 mₑ in the ab plane and 99 along c, with a harmonic mean of 54. Their density-of-states mass, with all bands and valleys, is 20.2 mₑ. At the edge's own wavevector, the next band lies 0.09 eV lower. Among the states within 0.1 eV of the edge, that vertical distance falls to about 0.04 eV."]}, "run_times": {"this_property": ["r²SCAN single point with band energies, 5 runs (20 atoms, 32 k-points): from 7 s (bands at 51 k-points) to 34 s (bands at 320 k-points) on 16 vCPUs (AMD EPYC), summing to 74 s.", "BoltzTraP2, band interpolation and Boltzmann transport (20 atoms, 14 bands, 121 irreducible k-points): 5 s on 4 vCPUs (AMD EPYC).", "Together these used 20 vCPU-minutes."]}}